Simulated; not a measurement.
{"formula": "NaLaNiWO6", "space_group": "P2_1/m", "property": "electric field gradients and quadrupole couplings", "method": {"name": "r²SCAN+U (U = 2.4 eV on Ni and 3 eV on W)", "program": "our DFT code", "known_error": "In our tests on 74 crystals, none a known magnet or with a U, 83 quadrupole couplings lay typically 10% from the measured ones, but small ones can be far off, and in four salts with nearly degenerate d orbitals Fe's Mössbauer splittings were mostly 1.6 to 3 times too large."}, "notes": ["The gradients are for atoms at rest. Vzz is the tensor's principal value of largest size. A coupling is the size of eQVzz/h, for the isotope's tabulated quadrupole moment Q (Stone, IAEA, INDC(NDS)-0833, 2021). A site's number counts its element's sites in the structure's order.", "Spin–orbit coupling is left out, which can move the gradients at and beside W. In our tests it moved some heavy elements' by next to nothing, and Bi's in Bi₂Se₃ by over half.", "The gradient at Ni is less sure than the known error says. In our repeats of gradients over 0.3 × 10²¹ V/m² that passed our other checks, our DFT code's and VASP's sizes differed by over a quarter at 17 of 48 sites of Ni and 12 of 44 of Ir, against 4% of all others.", "We haven't compared a gradient at W with measurement, so the known error doesn't cover it.", "The gradients are those of the magnetic state, whose order, uneven filling of the orbitals or slight distortion can give a site a gradient or an asymmetry that the structure's symmetry forbids. Where it makes a site's atoms differ, the largest is given. An NQR line leaves out the hyperfine field of that order, which would split it.", "The remaining notes are on the crystal's structure and ground state.", "In our tests on oxides of divalent Mn or Ni, the gap in r²SCAN with a U was mostly too narrow, by up to 1.8 eV.", "With spin–orbit coupling a gap in r²SCAN+U is usually too narrow, so it needn't be nearer the real one than the gap without.", "r²SCAN+U can choose the wrong magnetic order, or give one to a crystal that really has none."], "caution": "The crystal's structure or ground state is in some doubt; see the notes after the results.", "structure": {"cell": {"a": 5.529, "b": 5.503, "c": 7.837, "beta": 90.24}, "sites": [["Na", "2e", 0.2344, 0.25, 0.5], ["La", "2e", 0.2513, 0.25, -0.0014], ["Ni", "2e", 0.7476, 0.25, 0.7471], ["W", "2e", 0.7503, 0.25, 0.2707], ["O", "2e", 0.6661, 0.25, 0.4933], ["O", "2e", 0.8235, 0.25, 0.0069], ["O", "4f", 0.0148, 0.5058, 0.7192], ["O", "4f", 0.4914, 0.51, 0.7998]], "relaxed_in": "r²SCAN+U (U = 2.4 eV on Ni and 3 eV on W)", "starting_structure": "a calculated one from the Open Quantum Materials Database"}, "values": {"sites": {"Na": {"Vzz_1e21_V_per_m2": -0.57, "asymmetry": 0.18, "Vzz_axis": "towards a neighbouring O", "isotope": "23Na", "quadrupole_coupling_size_MHz": 1.44, "highest_NQR_line_MHz": 0.724}, "La": {"Vzz_1e21_V_per_m2": -12.0, "asymmetry": 0.69, "isotope": "139La", "quadrupole_coupling_size_MHz": 59.5, "highest_NQR_line_MHz": 12.1}, "Ni": {"Vzz_1e21_V_per_m2": -0.4, "asymmetry": 0.07, "isotope": "61Ni", "quadrupole_coupling_size_MHz": 1.57, "highest_NQR_line_MHz": 0.784}, "W": {"Vzz_1e21_V_per_m2": 9.09, "asymmetry": 0.21}, "O1": {"Vzz_1e21_V_per_m2": 2.1, "asymmetry": 0.45, "isotope": "17O", "quadrupole_coupling_size_MHz": 1.3, "highest_NQR_line_MHz": 0.377}, "O2": {"Vzz_1e21_V_per_m2": 4.11, "asymmetry": 0.43, "isotope": "17O", "quadrupole_coupling_size_MHz": 2.55, "highest_NQR_line_MHz": 0.739}, "O3": {"Vzz_1e21_V_per_m2": 2.63, "asymmetry": 0.13, "isotope": "17O", "quadrupole_coupling_size_MHz": 1.63, "highest_NQR_line_MHz": 0.488}, "O4": {"Vzz_1e21_V_per_m2": 3.92, "asymmetry": 0.2, "isotope": "17O", "quadrupole_coupling_size_MHz": 2.43, "highest_NQR_line_MHz": 0.722}}}, "ground_state": {"method": "r²SCAN+U", "program": "our DFT code", "energy_above_hull_meV_per_atom": 0, "magnetic_order": "antiferromagnetic"}, "notes_on_the_results": {"notes": ["The remaining notes are on the crystal's structure and ground state.", "The ground state's band edges weren't searched for again with spin–orbit coupling, so its gap with that may be too wide."]}, "run_times": {"this_property": ["Our DFT code, r²SCAN+U single point with electric field gradients (40 atoms, 80 k-points, spin-polarised): 59 s on 16 vCPUs (AMD EPYC)."]}}